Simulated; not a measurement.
{"formula": "Ca12Zn6Al", "space_group": "Im-3", "property": "optical response and colour of a metal", "method": {"name": "r²SCAN", "program": "dft", "known_error": "In our tests on 21 metals, its reflectance near 633 nm missed the measured one by 4 percentage points in the median, but by 19 to 28 in copper, TiN and AuAl₂, and in an earlier test by 38 in VN."}, "notes": ["The spectrum is that of independent particles, without local fields or spin–orbit coupling. The free electrons' damping isn't calculated, but taken as 0.1 eV. The transitions between bands are smeared by 0.1 eV, and their lifetimes, which would smooth peaks and dips, are left out.", "A reflectance is a flat surface's at normal incidence, and the colour is that of its mirror reflection in daylight. They and ε are means over polarisations. The film is free-standing and has that mean ε, and the sunlight is AM1.5G. The sphere is far smaller than the wavelength, and a value for a range is a mean over photon energy.", "The lowest plasmon is taken as the first energy at which ε₁ rises through zero with an ε₂ under 2, or under 5 if that zero is sharp. The strongest peak of energy loss can lie far higher. Over 8 eV ε₁ often grazes zero, so the plasmon can be many eV wide, and another zero could have counted. Its energy hasn't been tested against measurement."], "values": {"unscreened_plasma_energy_of_free_electrons_eV": 2.29, "lowest_plasmon_eV": 10.37, "interband_onset_eV": null, "reflectance_percent": {"450 nm": 57, "550 nm": 66, "633 nm": 74, "650 nm": 74}, "permittivity_at_633_nm": {"ε1": -12, "ε2": 8.2}, "interband_ε2": {"0.5 eV": 104, "0.75 eV": 42, "1 eV": 32, "1.25 eV": 28, "1.5 eV": 20, "2 eV": 7.5, "3 eV": 4.0, "5 eV": 3.1}, "plasmonic_quality_−ε1/ε2_at_633_nm": 1.4, "colour_CIELAB": {"L*": 86, "a*": 0, "b*": 8, "C*": 8}, "sunlight_absorbed_by_an_opaque_piece_percent": 31, "daylight_through_a_10_nm_film_percent": 46, "absorption_of_a_small_sphere_in_water_um2_per_um3": {"400 to 700 nm": 42, "700 to 1350 nm": 5.0}, "mean_interband_ε2_from_800_to_2500_nm": 39}, "structure": {"cell": {"a": 10.439}, "sites": [["Ca", "24g", 0, 0.1835, 0.2898], ["Zn", "12e", 0.1211, 0, 0.5], ["Al", "2a", 0, 0, 0]], "relaxed_in": "r²SCAN", "starting_structure": "a calculated one from the Alexandria database"}, "ground_state": {"method": "r²SCAN", "program": "dft", "energy_above_hull_meV_per_atom": 24, "magnetic_order": "none"}, "notes_on_the_results": {"notes": ["The mean ε₁ first rises through zero at 0.21 eV, but with an ε₂ of 218 that is too damped to count as a plasmon. The lowest zero that is sharp, or has little loss, is the plasmon at 10.37 eV.", "Up to 8 eV, the mean ε₂ of the transitions between bands has a local peak of 3.7 at 5.6 eV. It is already over 1 at 0.3 eV, the lowest energy that is looked at, so no onset is given. A clear window, in which it stays under 1 just above the plasmon, is looked for only where the plasmon lies under 5 eV.", "Between 0.5 and 5 eV, a small sphere of it in water absorbs with its most prominent peak at 3.60 eV, where its cross-section for each volume is 95 μm² per μm³ and ε is −1.9 + 3.3i. The sphere's plasmon needs ε₁ near −3.5 and a small ε₂."]}, "run_times": {"this_property": ["r²SCAN single point with independent-particle optics (19 atoms, 5×5×5 k-mesh, 312 bands, k·p interpolation between the k-points): 2.6 min on 4 vCPUs (AMD EPYC)."]}}